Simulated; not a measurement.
{"formula": "CdIn4As4Se", "space_group": "R3m", "property": "point defect", "of": {"defect": "Li on Cd's site"}, "method": {"name": "HSE06 supercell at one k-point, with the atoms held where r²SCAN+rVV10 left them after a search in PBEsol, and corrected for its size", "program": "VASP 6.6.1, with our DFT code for the band gap and the permittivities, our DFT code for the step to the valence-band top, and pydefect 0.10.1 for the correction", "known_error": "Only two deep acceptors' levels were checked, which were 0.06 and 0.13 eV deeper than measured. Any check of this hybrid's levels against measurement, here or in the notes, used r²SCAN's step from the supercell's highest filled level to the valence-band top. None was repeated with the hybrid's own step, which is used here. That step is calculated in our DFT code, and is taken to be the same in VASP."}, "notes": ["Charges from +1 to −1 were calculated, in a supercell of 70 atoms whose images lie 11.4 Å apart. There, at one mean-value k-point, away from Γ, VASP relaxed eight defect structures with PBEsol, and then, with r²SCAN+rVV10, the best at each charge that the defect held. A relaxation stops, often at its first step in the second functional, once it is predicted to gain under 4 meV more in the first or 8 meV in the second, and that gain is counted. One that runs out of steps may have up to 50 meV left. The size correction (after Kumagai and Oba) uses a static permittivity of 12.9 to 13.0 by axis, from our DFT code's perturbation theory with r²SCAN. That functional gives this crystal a direct gap of only 0.16 eV, so the permittivity is a rough one, from a coarse k-mesh that avoids the points of high symmetry.", "Only the nearest neighbours are listed, so longer bonds may be left out.", "A shallow level's depth isn't the hybrid's own, since the model takes its mass and permittivity from the study in r²SCAN."], "caution": "The crystal's structure or ground state is in some doubt; see the notes after the results.", "structure": {"cell": {"a": 4.299, "c": 52.852}, "sites": [["Cd", "3a", 0, 0, 0], ["In", "3a", 0, 0, 0.1983], ["In", "3a", 0, 0, 0.3986], ["In", "3a", 0, 0, 0.5978], ["In", "3a", 0, 0, 0.7984], ["As", "3a", 0, 0, 0.049], ["As", "3a", 0, 0, 0.2484], ["As", "3a", 0, 0, 0.4488], ["As", "3a", 0, 0, 0.8486], ["Se", "3a", 0, 0, 0.6474]], "relaxed_in": "r²SCAN+rVV10", "starting_structure": "a calculated one, made by putting other elements into a structure from the Materials Project or the Crystallography Open Database and relaxing it with the learned potential PET-OMat"}, "values": {"host_band_gap_eV": 0.43, "stable_charges": [0, -1], "transition_levels": [{"charges": "0/-1", "above_valence_band_eV": 0.04, "below_conduction_band_eV": 0.39, "kind": "shallow acceptor"}]}, "ground_state": {"method": "r²SCAN+rVV10", "program": "our DFT code", "energy_above_hull_meV_per_atom": 8, "magnetic_order": "none"}, "notes_on_the_results": {"notes": ["VASP then ran HSE06 on three of the defect's structures and on the perfect cell, with the atoms held. Those are the states that were stable in r²SCAN or might become so, and the hybrid hasn't tested any other charge. The valence-band top is the perfect cell's highest level, moved by HSE06's own step from its k-point to the true top, and the gap of 0.4 eV is HSE06's by our DFT code. The step from the perfect cell's highest filled level to the valence-band top is 0.24 eV, by two HSE06 runs in our DFT code on r²SCAN+rVV10's structures: the perfect supercell at its one k-point, and the crystal's own cell on a k-mesh. Having only one k-point shifts that level, usually downwards through the exact exchange, and counting the step from it cancels that error.", "As the Fermi level rises through the gap, the defect's charge goes from 0 to −1. (0/−1) is shallow: no deeper state of its hole was found, and a hydrogen-like model with a calculated band mass of 0.5 free-electron masses binds it by roughly 0.041 eV. No positive state was found to be stable in the gap (though the crossing (+1/−1) lies only 0.12 eV inside the valence band).", "Counting from the valence-band top, the study from r²SCAN+rVV10's energies, in the same gap, has (0/−1) shallow, about 0.041 eV from the valence-band top by a hydrogen-like model.", "At a charge of −1, it has 1 As at 2.54 Å and 3 Se at 2.54 Å, where Cd had 1 As at 2.59 Å and 3 Se at 2.68 Å.", "The remaining notes are on the crystal's structure and ground state.", "In r²SCAN+rVV10, a gap as narrow as this crystal's is often half the real one, or less."]}, "run_times": {"this_property": ["Our DFT code, r²SCAN single point, 2 runs (10 atoms): 9 s (49 k-points) and 22 s (169 k-points) on 4 vCPUs (AMD EPYC).", "Our DFT code, r²SCAN single point with band energies, 3 runs (10 atoms, 100 k-points): from 14 s (bands at 8 k-points) to 24 s (bands at 55 k-points) on 4 vCPUs (AMD EPYC), summing to 55 s.", "Our DFT code, HSE06 single point (10 atoms, 64 k-points): 96 s on 16 vCPUs (Intel Xeon).", "Our DFT code, HSE06 single point with band energies (10 atoms, 64 k-points, bands at 3 k-points): 1.9 min on 16 vCPUs (Intel Xeon 6975P-C).", "Our DFT code, r²SCAN single point with band energies (10 atoms, 100 k-points, bands at 4 k-points): 31 s on 4 vCPUs (Intel Xeon Platinum 8124M).", "Our DFT code, r²SCAN DFPT permittivity and Born charges with their ground state (10 atoms, 25 k-points): 6.9 min on 4 vCPUs (AMD EPYC).", "Our DFT code, r²SCAN DFPT Γ-point phonons with their ground state (10 atoms, 25 k-points): 43 min on 4 vCPUs (Intel Xeon Platinum 8488C).", "pydefect, finite-size charge corrections, 11 runs: 2 to 3 s each on 4 vCPUs, summing to 24 s.", "Our DFT code, HSE06 single point of the perfect supercell for the step to the valence-band top (70 atoms, 1 k-point): 62 s on 16 vCPUs (Intel Xeon).", "Our DFT code, HSE06 single point with band edges for the step to the valence-band top (10 atoms, 98 k-points): 20 s on 16 vCPUs (Intel Xeon).", "Its runs, timed or not, include those on the perfect crystal, and the semilocal search for the defect's structures."]}}